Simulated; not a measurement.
{"formula": "La2MgZnTe5", "space_group": "Cmc2_1", "property": "point defect", "of": {"defect": "Mg vacancy"}, "method": {"name": "r²SCAN+rVV10 supercell at one k-point, searched from several starting structures in PBEsol, corrected for its size, and set against HSE06's band edges", "program": "VASP 6.6.1, with our DFT code for the band edges and the permittivity, and pydefect 0.10.1 for the correction"}, "notes": ["Charges from +2 to −2 were calculated, in a supercell of 54 atoms whose images lie 11.5 Å apart. There, at one mean-value k-point, away from Γ, VASP relaxed 31 defect structures with PBEsol, and then, with r²SCAN+rVV10, the best at each charge that the defect held. A relaxation stops, often at its first step in the second functional, once it is predicted to gain under 4 meV more in the first or 8 meV in the second, and that gain is counted. One that runs out of steps may have up to 50 meV left. The size correction (after Kumagai and Oba) uses a static permittivity of 19 to 20 by axis.", "The remaining notes are on the crystal's structure and ground state.", "Without spin–orbit coupling, a narrow gap in r²SCAN+rVV10 of a compound of Sb, Te, Hg or Tl can be too wide as well as too narrow.", "With spin–orbit coupling a gap in r²SCAN+rVV10 is usually too narrow, so it needn't be nearer the real one than the gap without."], "caution": "Some of these results are doubtful; see the notes after them.", "structure": {"cell": {"a": 4.366, "b": 19.011, "c": 12.95}, "sites": [["La", "4a", 0, 0.1132, 0], ["La", "4a", 0, 0.1307, 0.3839], ["Mg", "4a", 0, 0.2025, 0.6738], ["Zn", "4a", 0, 0.4367, 0.2318], ["Te", "4a", 0, 0.0468, 0.6246], ["Te", "4a", 0, 0.2861, 0.0231], ["Te", "4a", 0, 0.3103, 0.3335], ["Te", "4a", 0, 0.3544, 0.688], ["Te", "4a", 0, 0.4977, 0.9078]], "relaxed_in": "r²SCAN+rVV10", "starting_structure": "a calculated one from the Alexandria database"}, "values": {"host_band_gap_eV": 1.37, "stable_charges": [2, 0, -2], "further_charges_may_be_stable": true, "transition_levels": [{"charges": "+2/0", "above_valence_band_eV": 0.08, "below_conduction_band_eV": 1.3}, {"charges": "0/-2", "above_valence_band_eV": 0.21, "below_conduction_band_eV": 1.16}], "formation_energy_with_fermi_level_at_valence_band_top_eV": {"+2": 1.6, "+1": 1.81, "0": 1.76, "-1": 2.02, "-2": 2.19}, "formation_energy_with_fermi_level_in_mid_gap_eV": 0.81, "growth_for_these_energies": {"favours_the_defect": "most", "chemical_potentials_from_elements_at_0_K_eV": {"Mg": -1.6}, "in_equilibrium_with": ["the phases into which the crystal would decompose, in its place", "solid La₂Te₃ (structure by analogy)", "solid MgTe from the Materials Project", "solid La₆Te₁₁ from our own calculations"]}, "opposite_growth": {"chemical_potentials_from_elements_at_0_K_eV": {"Mg": -1.02}, "in_equilibrium_with": ["the phases into which the crystal would decompose, in its place", "solid La₂Te₃ (structure by analogy)", "solid MgTe from the Materials Project", "solid ZnTe from the Materials Project", "solid LaZn₁₃ from the Materials Project"], "adds_to_formation_energy_eV": 0.58}, "capture_of_a_carrier": {"charge_before": 0, "captures": "electron", "zero_phonon_line_eV": 1.11, "relaxation_energy_eV": 1.06, "mean_phonon_energy_meV": 10, "huang_rhys_factor": 104.6, "classical_barrier_to_nonradiative_capture_eV": 0.0, "emission_peak_if_radiative_eV": null, "emission_width_at_300_K_eV": null}}, "ground_state": {"method": "r²SCAN+rVV10", "program": "our DFT code", "energy_above_hull_meV_per_atom": 21, "magnetic_order": "none"}, "notes_on_the_results": {"notes": ["Aligned by the mean electrostatic potential, HSE06's valence-band top lies 0.24 eV below r²SCAN+rVV10's, and its conduction-band bottom 0.07 eV above r²SCAN+rVV10's, whose gap is 1.06 eV with the supercell's settings. These values leave out spin–orbit coupling, which narrows the ground state's gap by 0.20 eV. Unless it is said below, a deep level stays put while those edges move, so its depth changes by that edge's shift.", "The level (+2/0) takes more than one electron at once (negative U), and there the charge +1 lies 0.13 eV higher. The level (0/−2) takes more than one electron at once, but there the charge −1 lies 0.05 eV higher, so near that a negative U isn't shown.", "At a charge of −2, its 6 nearest Te (at first 2.89 to 3.03 Å away) move about 0.05 Å outwards, and its 2 nearest Zn (at first 3.51 Å away) move about 0.15 Å inwards. At a charge of 0, its 6 nearest Te (at first 2.89 to 3.03 Å away) move by up to 0.2 Å outwards and 0.7 Å inwards, and its 2 nearest Zn (at first 3.51 Å away) move about 0.1 Å inwards, and two Te have formed a bond of 2.91 Å. At a charge of +2, one Te atom nearby moves 2.3 Å, into the empty site, and then has 4 Te at 2.90 to 3.23 Å.", "These energies put the crystal 21 meV per atom above its competing phases of other formulas, which is within the functional's error, so it is taken as level with them, which narrows the chemical potentials' range or fixes them.", "At a charge of 0 the defect can capture an electron from the conduction-band bottom, which frees 1.11 eV. The atoms then move, by 13.7 amu^½ Å in mass-weighted distance, and give 1.06 eV to phonons, so the emission peaks at 0.05 eV. Of that relaxation, 0.06 eV is the correction for the cell's size, mostly for the ions' polarisation beyond it. The motion and its forces are only those within the cell. By the forces that set off that motion, the phonons' mean energy is 10 meV, and so the Huang–Rhys factor is 105. That makes the band 0.24 eV wide at half its height in the cold, and 0.55 eV at 300 K. The two states' parabolas cross 0.00 eV up, which is the classical barrier to capture without light. Any error in HSE06's gap passes into these energies. This capture is at the level (0/−1), 0.27 eV above the valence-band top and 1.11 eV below the conduction-band bottom. That isn't among the levels above, since the state at a charge of −1 misses being stable by 0.05 eV where it comes nearest. In that state, with one unpaired electron and 48% of the atoms' spin on seven Te, its 6 nearest Te (at first 2.89 to 3.03 Å away) move about 0.05 Å outwards, and its 2 nearest Zn (at first 3.51 Å away) move about 0.15 Å inwards. Stiff modes rule the phonons' mean energy, so the Huang–Rhys factor is a lower bound. By these energies so much of what the capture frees goes to phonons that it would hardly give light, so its peak and width are only for information. In our tests in GaN, this method's emission peaks were 0.15 to 0.9 eV too low.", "At a charge of 0 or above, the vacancy's holes can bond the anions around it in many ways. So further starting structures brought those anions together, or moved one towards the empty site. The most promising new structures, if any, were also relaxed in r²SCAN+rVV10, and count where it finds them clearly lower. A still lower one isn't ruled out. Much of the conduction-band bottom lies on La, whose 4f levels r²SCAN+rVV10 misplaces, so the defect's levels are less sure than usual. That near the valence-band top, and at so high a charge, (+2/0) may not lie in the gap at all, given the error of the correction for the cell's size.", "With the Fermi level less than 0.28 eV below the conduction-band bottom its energy is below zero, so it would form until it had pushed the Fermi level back.", "The level (+2/0) lies inside r²SCAN's own valence band, and would leave the gap if it moved with that edge to HSE06's. At a charge of +2 it has in effect become Te on Mg's site beside a vacancy of Te. No barrier to that change was calculated, so a plain vacancy may persist, with other levels. Only the nearest neighbours are listed, so longer bonds may be left out."], "on_the_method": {"known_error": "This sort of defect wasn't checked systematically, but donors' levels deeper than 0.1 eV were 0.4 eV from measured ones on average, and anion vacancies' 0.6 eV; formation energies were 0.5 eV off for Schottky and Frenkel pairs, nearly all in halides, and a like calculation of neutral oxygen vacancies was 0.8 eV off."}}, "run_times": {"this_property": ["Our DFT code, r²SCAN single point, 2 runs (18 atoms): 21 s (20 k-points) and 51 s (80 k-points) on 4 vCPUs (AMD EPYC).", "Our DFT code, r²SCAN single point with band energies (18 atoms, 20 k-points, bands at 48 k-points): 22 s on 16 vCPUs (AMD EPYC).", "Our DFT code, r²SCAN single point with band energies, 2 runs (18 atoms): 28 s (60 k-points, bands at 4 k-points) and 34 s (20 k-points, bands at 16 k-points) on 4 vCPUs (AMD EPYC).", "Our DFT code, HSE06 single point with band energies (18 atoms, 48 k-points, bands at 1 k-point): 13 min on 32 vCPUs (AMD EPYC).", "Our DFT code, r²SCAN DFPT Γ-point phonons, permittivity and Born charges with their ground state (18 atoms, 81 k-points, further k-points of its own for the field's response): 5.0 min on 16 vCPUs (AMD EPYC).", "pydefect, finite-size charge corrections, 25 runs: 2 to 3 s each on 4 vCPUs, summing to 54 s.", "Its runs, timed or not, include those on the perfect crystal, and any on an element, but not those behind its hull of competing phases."]}}